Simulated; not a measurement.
{"series": "Binding of H₂PO₄⁻, to give Co(III) with n × phosphate, at a net charge of +3 − n", "what_changes": "the number of ligands, n", "about": "These values are gathered from the members' own records, and the series may have further members that aren't given here. A pair of members is compared in the methods that have both. The methods disagree on it if two put it in opposite orders, each by more than any stated margin, and it's otherwise too close to tell if one is within that margin. Signs are counted likewise. A percentage is null where the mean size is within the margin. Agreement between methods doesn't show that they're right.", "quantities": [{"quantity": "log₁₀ K of binding, with 12 outer waters", "methods_and_checks": ["Single points in def2-TZVPD and SMD water, with any CCSD(T) in a local approximation (DLPNO) and near its basis limit, on B3LYP-D4's structures and vibrations of the lowest forms that a learned potential proposed, at 25 °C. Any CCSD(T) has ωB97M-V's outer waters. All methods share their arrangements, which scatter by about 6 kJ/mol a solute, so small differences between members may be chance. Against 553 binding constants that were measured, or follow from measured constants, ωB97M-V's values with 12 outer waters were 2.5 powers of ten off on average (50% of their mean size), with a mean error of +1.8. The other methods' average misses were: PBE0-D3(BJ) 3.3, r²SCAN-D4 2.9, CCSD(T) 2.5 (on 131). Between like-charged cases that differ only in the ion or the ligand, the 2741 changes were off by 67% of their measured mean size, and 92% of the 1754 of a power of ten or more had the right sign. Within one oxidation state, the 2708 changes were off by 67% of their measured mean size, and 92% of the 1736 of a power of ten or more had the right sign. The check of ωB97M-V, whose marks were 2 powers of ten, 50% and 85%, was missed."], "members": [{"member": "n = 1", "note": "[Co(H₂O)₆]³⁺ + H₂PO₄⁻ ⇌ [Co(H₂PO₄)(H₂O)₅]²⁺ + H₂O. Its record lists a doubt.", "ωB97M-V": 3.1, "PBE0-D3(BJ)": 3.2, "r²SCAN-D4": 2.7, "CCSD(T)": 3.7}, {"member": "n = 2", "note": "[Co(H₂PO₄)(H₂O)₅]²⁺ + H₂PO₄⁻ ⇌ [Co(H₂PO₄)₂(H₂O)₄]⁺ + H₂O. Its record lists a doubt.", "ωB97M-V": 3.0, "PBE0-D3(BJ)": 4.1, "r²SCAN-D4": 3.2}], "agreement": {"margin": 0.5, "all methods": {"on_each_member's_sign": {"agree": 2, "disagree": 0}, "on_each_pair's_order": {"agree": 0, "disagree": 0, "too_close_to_tell": 1}}, "PBE0-D3(BJ) against ωB97M-V": {"on_each_member's_sign": {"agree": 2, "disagree": 0}, "on_each_pair's_order": {"agree": 0, "disagree": 0, "too_close_to_tell": 1}, "mean_difference": 0.6, "mean_absolute_difference_as_percent_of_the_mean_size": 19.7, "mean_absolute_difference_in_changes_between_members_as_percent_of_their_mean_size": null}, "r²SCAN-D4 against ωB97M-V": {"on_each_member's_sign": {"agree": 2, "disagree": 0}, "on_each_pair's_order": {"agree": 0, "disagree": 0, "too_close_to_tell": 1}, "mean_difference": -0.1, "mean_absolute_difference_as_percent_of_the_mean_size": 9.8, "mean_absolute_difference_in_changes_between_members_as_percent_of_their_mean_size": null}}}, {"quantity": "log₁₀ K of binding, with no outer waters", "methods_and_checks": ["Single points in def2-TZVPD and SMD water, with any CCSD(T) in a local approximation (DLPNO) and near its basis limit, on B3LYP-D4's structures and vibrations of the lowest forms that a learned potential proposed, at 25 °C. Each species' form was chosen by ωB97M-V, allowing for outer waters, and so needn't be its lowest without them, or in another method. Against 553 binding constants that were measured, or follow from measured constants, ωB97M-V's values with no outer waters were 9.3 powers of ten off on average (185% of their mean size), with a mean error of +9.3. The other methods' average misses were: PBE0-D3(BJ) 10.0, r²SCAN-D4 10.1, LC-ωPBE-D3(BJ) 10.4, CCSD(T) 9.1 (on 188). Between like-charged cases that differ only in the ion or the ligand, the 2741 changes were off by 121% of their measured mean size, and 93% of the 1754 of a power of ten or more had the right sign. Within one oxidation state, the 2708 changes were off by 120% of their measured mean size, and 93% of the 1736 of a power of ten or more had the right sign. The check of ωB97M-V, whose marks were 2 powers of ten, 50% and 85%, was missed."], "members": [{"member": "n = 1", "note": "[Co(H₂O)₆]³⁺ + H₂PO₄⁻ ⇌ [Co(H₂PO₄)(H₂O)₅]²⁺ + H₂O. Its record lists a doubt.", "ωB97M-V": 12.2, "PBE0-D3(BJ)": 13.2, "r²SCAN-D4": 13.4, "LC-ωPBE-D3(BJ)": 12.5, "CCSD(T)": 12.8}, {"member": "n = 2", "note": "[Co(H₂PO₄)(H₂O)₅]²⁺ + H₂PO₄⁻ ⇌ [Co(H₂PO₄)₂(H₂O)₄]⁺ + H₂O. Its record lists a doubt.", "ωB97M-V": 11.4, "PBE0-D3(BJ)": 11.6, "r²SCAN-D4": 12.1, "LC-ωPBE-D3(BJ)": 11.9}], "agreement": {"margin": 0.5, "all methods": {"on_each_member's_sign": {"agree": 2, "disagree": 0}, "on_each_pair's_order": {"agree": 1, "disagree": 0}}, "PBE0-D3(BJ) against ωB97M-V": {"on_each_member's_sign": {"agree": 2, "disagree": 0}, "on_each_pair's_order": {"agree": 1, "disagree": 0}, "mean_difference": 0.6, "mean_absolute_difference_as_percent_of_the_mean_size": 5.1, "mean_absolute_difference_in_changes_between_members_as_percent_of_their_mean_size": 100.0}, "r²SCAN-D4 against ωB97M-V": {"on_each_member's_sign": {"agree": 2, "disagree": 0}, "on_each_pair's_order": {"agree": 1, "disagree": 0}, "mean_difference": 0.95, "mean_absolute_difference_as_percent_of_the_mean_size": 8.1, "mean_absolute_difference_in_changes_between_members_as_percent_of_their_mean_size": 62.5}, "LC-ωPBE-D3(BJ) against ωB97M-V": {"on_each_member's_sign": {"agree": 2, "disagree": 0}, "on_each_pair's_order": {"agree": 1, "disagree": 0}, "mean_difference": 0.4, "mean_absolute_difference_as_percent_of_the_mean_size": 3.4, "mean_absolute_difference_in_changes_between_members_as_percent_of_their_mean_size": 25.0}}}, {"quantity": "the product's shortest bond from the centre to that ligand, in Å", "methods_and_checks": ["B3LYP-D4 in C-PCM water, with no outer waters. Each species' form was chosen by ωB97M-V, allowing for outer waters, and so needn't be its lowest without them, or in another method."], "members": [{"member": "n = 1", "note": "In [Co(H₂PO₄)(H₂O)₅]²⁺.", "B3LYP-D4": 1.882}, {"member": "n = 2", "note": "In [Co(H₂PO₄)₂(H₂O)₄]⁺.", "B3LYP-D4": 1.889}]}]}